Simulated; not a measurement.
{"formula": "ZrGeTeSe3", "space_group": "Cmc2_1", "property": "relaxed structure and formation energy", "method": {"name": "r²SCAN+rVV10", "program": "dft", "known_error": "On layered crystals in our tests, it missed measured formation enthalpies by 0.08 eV per atom and volumes by 1.9% on average. Its competing phases and elements may have used any of our builds. Put on one zero, their energies agreed within 0.13 meV per atom in nine of ten, but about one magnetic run in fifty ended in another state."}, "notes": ["The values with spin–orbit coupling rest on a further run, with no atom moved. All the others leave it out.", "The hull is built from a list of measured and predicted phases of these elements, in the same method. Most of those were relaxed by a learned potential and then loosely by DFT, which in a few left the potential's cell as it was.", "In our tests the cohesive energies of 22 transition metals missed by 0.4 eV per atom on average, and a compound carries its elements' errors in proportion.", "A label such as Se1 counts that element's sites, in the structure's order.", "Our list of phases has no other structure of this formula, so none was compared.", "Without spin–orbit coupling, a narrow gap in r²SCAN+rVV10 of a compound of Sb, Te, Hg or Tl can be too wide as well as too narrow."], "values": {"formation_energy_eV_per_atom": -0.828, "energy_above_hull_meV_per_atom": 43, "cohesive_energy_eV_per_atom": 4.27, "band_gap_eV": 0.94, "gap_is_direct": false, "least_direct_gap_eV": 1.01, "density_g_per_cm3": 5.42, "volume_Å3_per_atom": 26.96, "magnetic_order": "none", "formation_energy_with_spin_orbit_eV_per_atom": -0.825, "band_gap_with_spin_orbit_eV": 0.89, "least_direct_gap_with_spin_orbit_eV": 0.96, "dimensions_of_bonding": 2, "is_polar": true, "nearest_neighbours_Å": {"Se–Se": 2.36, "Ge–Se": 2.46, "Ge–Te": 2.64, "Zr–Se": 2.75}, "neighbours": {"Zr": "6 Se (2 at 2.75, 2 at 2.77 and 2 at 2.78 Å), 1 Ge at 2.84 Å and 1 Te at 3.06 Å", "Ge": "1 Se at 2.46 Å, 2 Te at 2.64 Å and 1 Zr at 2.84 Å [GeSeTe₂, with angles of 93 and 97°]", "Te": "2 Ge at 2.64 Å (93° apart) and 1 Zr at 3.06 Å", "Se1": "1 Ge at 2.46 Å and 2 Zr at 2.77 Å", "Se2": "1 Se at 2.36 Å and 2 Zr at 2.78 Å", "Se3": "1 Se at 2.36 Å and 2 Zr at 2.75 Å"}, "shortest_distances_of_other_pairs_Å": {"Zr–Zr": 3.82, "Ge–Ge": 3.82}, "lowest_mixture_of_other_formulas": [{"formula": "ZrSe2", "space_group": "P-3m1", "share_of_atoms": 0.5, "formation_energy_eV_per_atom": -1.57, "structure_is_from": "the Materials Project"}, {"formula": "GeSe2", "space_group": "I-42d", "share_of_atoms": 0.25, "formation_energy_eV_per_atom": -0.301, "structure_is_from": "the Materials Project"}, {"formula": "GeTe", "space_group": "R-3m", "share_of_atoms": 0.167, "formation_energy_eV_per_atom": -0.069, "structure_is_from": "Alexandria"}, {"formula": "Te", "share_of_atoms": 0.083}], "energy_above_that_mixture_meV_per_atom": 43}, "structure": {"cell": {"a": 3.82, "b": 16.163, "c": 10.479}, "sites": [["Zr", "4a", 0, 0.154, 0], ["Ge", "4a", 0, 0.2768, 0.194], ["Te", "4a", 0, 0.1117, 0.7153], ["Se", "4a", 0, 0.2332, 0.4192], ["Se", "4a", 0, 0.3958, 0.6766], ["Se", "4a", 0, 0.4676, 0.4803]], "relaxed_in": "r²SCAN+rVV10", "before_relaxation": {"source": "a calculated one from the Open Quantum Materials Database", "space_group": "Cmc2_1", "cell": {"a": 3.846, "b": 16.835, "c": 10.616}, "sites": [["Zr", "4a", 0, 0.1544, 0], ["Ge", "4a", 0, 0.273, 0.1963], ["Te", "4a", 0, 0.1174, 0.716], ["Se", "4a", 0, 0.2355, 0.4247], ["Se", "4a", 0, 0.3962, 0.6738], ["Se", "4a", 0, 0.463, 0.4757]]}}, "notes_on_the_results": {"notes": ["DFT reaches this structure both by itself and after a learned potential has taken the relaxation's first steps. No distortion of lower symmetry was looked for, except any that an order of spins or orbitals brings, so the crystal may be unstable against one.", "Through its 1 Te and 6 Se, Zr shares faces with 2 Zr, and edges with 2 Ge. Through its 2 Te and 1 Se, Ge shares edges with 2 Zr, and corners with 2 Ge (Ge–Te–Ge 93°).", "The strongest bonds, judged by their lengths, form layers, and the shortest contact between those is Se–Se at 3.87 Å.", "The formation energy is relative to ω-Zr (lower in r²SCAN+rVV10 than its usual form), diamond Ge, trigonal Te and trigonal Se.", "No moments survive from a start with parallel spins.", "The band gap is indirect, from the zone-boundary point k = (0, 1, 0) to the zone-boundary point k = (0, 0, 0.5). The least direct gap lies at the zone-boundary point k = (0, 1, 0). Here k is in the reciprocal axes of the conventional cell."]}, "run_times": {"relaxation_and_ground_state": ["The learned potential PET-MAD, first guess at the structure, which DFT may not use (12 atoms): 11 s on 4 vCPUs (AMD EPYC).", "r²SCAN+rVV10 single point, 3 runs (12 atoms): from 11 s (40 k-points) to 31 s (48 k-points, spin-polarised) on 4 vCPUs (AMD EPYC), summing to 71 s.", "r²SCAN+rVV10 relaxation, 3 runs (12 atoms): from 13 s (120 k-points, 2 steps) to 18 s (48 k-points, 9 steps) on 16 vCPUs (AMD EPYC), summing to 47 s.", "r²SCAN+rVV10 relaxation, 2 runs (12 atoms, 20 k-points): 20 s (4 steps) and 30 s (7 steps) on 4 vCPUs (AMD EPYC).", "r²SCAN+rVV10 single point with band energies (12 atoms, 80 k-points, bands at 100 k-points): 20 s on 16 vCPUs (AMD EPYC).", "r²SCAN+rVV10 single point with band energies (12 atoms, 80 k-points, bands at 8 k-points): 23 s on 4 vCPUs (AMD EPYC).", "r²SCAN+rVV10+SOC single point with band energies (12 atoms, 40 k-points, bands at 10 k-points): 18 s on 16 vCPUs (AMD EPYC).", "Together these used 33 vCPU-minutes."]}}